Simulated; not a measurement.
{"formula": "SrCu2GeS4", "space_group": "P3_221", "property": "Seebeck coefficient against doping and temperature", "of": {"carriers": "electrons"}, "method": {"name": "Boltzmann equation at a constant relaxation time, on HSE06's bands with spin–orbit coupling, as our own script fitted them to its levels and r²SCAN's", "program": "Our DFT code and BoltzTraP2 26.3.1", "known_error": "In our only tests with gaps over 1 eV in r²SCAN, on three oxides and TiCoSb, whose gaps reach 2.2 eV, it fell short of all 14 measured coefficients, typically by a third. Our checks add no k-points between the lines that a note describes, so a value can occasionally be off by several times what they show, above all where many bands cross near an edge, as in a supercell."}, "notes": ["Each mass is that of one parabolic band with as many electrons and the same conductivity or Seebeck coefficient.", "The values without an axis are for grains of all orientations side by side.", "While one sign of carrier conducts, the coefficient depends on how the relaxation time changes with energy, and not on its length. The second set of values has scattering in proportion to the density of states, which in doped crystals missed measurements by more, nearly always falling short, and sometimes had the wrong sign.", "The highest power factor is sought among the dopings of 10¹⁷ to 10²¹ per cm³ that give the coefficient the carriers' own sign, and leave the Fermi level within 0.5 eV of the gap.", "Doping only moves the Fermi level in the static crystal's bands, which is crude at 10²¹ per cm³. Phonon drag and polarons are left out, and whether the crystal can be so doped or so heated isn't calculated.", "The remaining notes are on the crystal's structure and ground state.", "r²SCAN puts Cu's and Ag's filled d levels too high, so such a compound's gap is typically 0.6 to 1.1 eV too narrow, and can close."], "values": {"net_doping_per_cm3": [1e+18, 1e+19, 1e+20, 1e+21], "seebeck_coefficient_microvolt_per_K": {"300 K": [-505, -310, -137, -36], "600 K": [-602, -404, -215, -67], "900 K": [-655, -457, -263, -93]}, "seebeck_coefficient_with_scattering_by_density_of_states_microvolt_per_K": {"300 K": [-448, -254, -88, -1], "600 K": [-538, -341, -153, -15], "900 K": [-590, -392, -199, -35]}, "seebeck_coefficient_by_axis_microvolt_per_K": {"a": {"300 K": [-505, -309, -137, -34], "600 K": [-602, -404, -215, -63], "900 K": [-654, -456, -261, -86]}, "c": {"300 K": [-507, -311, -138, -38], "600 K": [-602, -404, -215, -75], "900 K": [-659, -461, -267, -104]}}, "conductivity_over_relaxation_time_1e18_per_ohm_m_s": {"300 K": [0.042, 0.41, 4.0, 27], "600 K": [0.037, 0.37, 3.6, 25], "900 K": [0.032, 0.32, 3.0, 22]}, "conductivity_over_relaxation_time_by_axis_1e18_per_ohm_m_s": {"a": {"300 K": [0.041, 0.41, 3.9, 27], "600 K": [0.036, 0.36, 3.5, 25], "900 K": [0.031, 0.31, 3.0, 21]}, "c": {"300 K": [0.043, 0.43, 4.2, 27], "600 K": [0.039, 0.39, 3.7, 26], "900 K": [0.033, 0.33, 3.2, 24]}}, "fermi_level_above_the_conduction_band_bottom_eV": {"300 K": [-0.08, -0.02, 0.06, 0.26], "600 K": [-0.23, -0.11, 0.02, 0.24], "900 K": [-0.41, -0.23, -0.04, 0.22]}, "conductivity_mass_in_electron_masses": {"300 K": [0.68, 0.68, 0.7, 1.0], "600 K": [0.76, 0.76, 0.79, 1.1], "900 K": [0.89, 0.89, 0.93, 1.3]}, "seebeck_mass_in_electron_masses": {"300 K": [1.1, 1.1, 1.2, 1.2], "600 K": [1.2, 1.2, 1.2, 1.2], "900 K": [1.2, 1.2, 1.2, 1.1]}, "highest_power_factor_over_relaxation_time_1e10_W_per_m_K2_s": {"300 K": 7.6, "600 K": 18, "900 K": 26}, "doping_at_that_power_factor_per_cm3": {"300 K": 1e+20, "600 K": 2e+20, "900 K": 3e+20}, "seebeck_coefficient_at_that_power_factor_microvolt_per_K": {"300 K": -123, "600 K": -153, "900 K": -170}, "gap_of_these_bands_eV": 2.38}, "structure": {"cell": {"a": 6.138, "c": 15.208}, "sites": [["Sr", "3a", 0.4454, 0, "2/3"], ["Cu", "6c", 0.0752, 0.4237, 0.5782], ["Ge", "3b", 0.2854, 0, "1/6"], ["S", "6c", 0.0371, 0.5277, 0.948], ["S", "6c", 0.1022, 0.7674, 0.5022]], "relaxed_in": "r²SCAN", "starting_structure": "a measured one from the Crystallography Open Database"}, "ground_state": {"method": "r²SCAN", "program": "our DFT code", "energy_above_hull_meV_per_atom": 0, "magnetic_order": "none"}, "notes_on_the_results": {"notes": ["The bands are r²SCAN's, corrected by a fit to HSE06's own levels at 33 k-points. Near the edges the fit misses a point that is left out of it by about 3 meV, on average.", "The bands have a gap of 2.38 eV, against a gap of 1.51 eV in r²SCAN with spin–orbit coupling.", "The sums count the calculated bands' states within 1.2 eV of the band edges, with BoltzTraP2's limit on the Fermi function's argument (fd._FD_XMAX) set to 60. For the second set, our script finds the mean squared velocity at each energy in bins of 0.005 meV, on up to eight randomly shifted k-meshes.", "BoltzTraP2 interpolated the bands from 562 k-points that symmetry leaves distinct, and misses further points near the edges by about 2 meV. The crystal's lattice planes lie up to 15.2 Å apart, so each k-point near a band edge was put on a line of 16 across the zone, at right angles to those planes. As a check, the sums were repeated with lines of half as many, and with a Fourier series that is smoother from one line to the next, each time with other random shifts. That changes the given tables of Seebeck coefficients and conductivities by 2% or less, with a coefficient's size taken as at least 86 μV/K and at most 500.", "The remaining notes are on the crystal's structure and ground state.", "The crystal's relaxation began in space group P3_2 with 24 atoms in the primitive cell, and ended within 0.03 Å of the higher symmetry of space group P3_221.", "An estimate puts this formula's other structure higher. It rests on a stored DFT result in ABINIT's r²SCAN, shifted by a fit to the scale of our DFT code's r²SCAN. Only the shift depends on a structure that a learned potential relaxed."]}, "run_times": {"this_property": ["Our DFT code, r²SCAN+SOC single point with band energies, 7 runs (24 atoms, 32 k-points): from 23 s (bands at 3 k-points) to 73 s (bands at 33 k-points) on 16 vCPUs (AMD EPYC), summing to 6.3 min.", "Gaussian-process model of a hybrid's correction to the bands, 3 runs: 1 to 2 s each on 4 vCPUs (Intel Xeon), summing to 5 s.", "Our DFT code, HSE06+SOC single point with band energies, 5 runs (24 atoms, 9 k-points, bands at 6 k-points, light settings): 4.0 to 5.9 min each on 32 vCPUs (AMD EPYC), summing to 26 min.", "Our DFT code, r²SCAN+SOC single point with band energies, 8 runs (24 atoms, 32 k-points): from 2.3 min to 9.3 min (both of those: bands at 55 k-points) on 16 vCPUs (Intel Xeon), summing to 45 min.", "BoltzTraP2, band interpolation and Boltzmann transport, 3 runs (24 atoms, 34 bands): from 35 s (282 irreducible k-points) to 51 s (562 irreducible k-points) on 4 vCPUs (AMD EPYC), summing to 2.3 min.", "Together these used 27 vCPU-hours."]}}